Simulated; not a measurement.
{"guest": "Si", "face": "CoAl(110)", "about": "Si in place of Al, from the face inwards. That bears on whether it gathers at the face of a growing film of CoAl, or is buried in it. The face was cut from the crystal with a = 2.84 Å, with Al and Co outermost. It's the face that NiAl and RhAl have lowest in rev-vdW-DF2, and its surface energy is 5% above that of CoAl's own lowest, (210), at the middle of the film's range of chemical potentials. In r²SCAN+rVV10 a thinner clean slab has a lower magnetic state, which isn't used.", "method": "Plane-wave PAW DFT in VASP 6.6.1, with its usual datasets at 450 eV. rev-vdW-DF2 made the structures, from the proposals of the learned potential PET-MAD. RPBE, BEEF-vdW and r²SCAN+rVV10 are single points on those, with all lengths scaled to each one's own lattice. The face is an ideal one, in a small cell with no other defect, and energies are electronic unless they say otherwise. The slab is Al36Co36, 10.1 Å thick with its lowest 24 atoms held, in a cell of 0.68 nm² by 23.5 Å. Its k-mesh is 3×3 for structures and 4×4 shifted for energies, which are extrapolated from a Gaussian smearing of 0.2 eV, and have a dipole correction. The slab's runs have no spin, and each state was tested for a magnet from one start in rev-vdW-DF2. Against rev-vdW-DF2's, lengths are +1.3% in RPBE, +0.7% in BEEF-vdW, -0.7% in r²SCAN+rVV10. The guest is counted from solid Si, and the atom that it replaces from solid Al, which needn't be in equilibrium with this compound.", "search": "One Al atom was replaced in each of 3 of its planes. At each site, PET-MAD relaxed 32 starts up to 1.5 Å off the site, and DFT the lowest one or two that stayed within 2.4 Å of it and left the other atoms on theirs. Any structure in which whole planes of the film had slid was set aside, even if lower, since these values are for the unfaulted film. The guest may be lower between the atoms, on top of the face, or where a neighbour has filled the site, none of which is sought here, and nor is any barrier.", "known_errors": ["Our check against measurements, mostly quoted ones, had only lone atoms in pure metals, with no halogen and only two on a lattice site. It added the interstitials' zero-point energies. For the deepest H's energy against the enthalpy of solution in the bulk, in 14 cases (H), rev-vdW-DF2 was off by a mean 0.11 eV (24% of their mean size), and by 21% in the changes between them, which met our mark. The first figure is 42% in RPBE, 52% in BEEF-vdW and 23% in r²SCAN+rVV10. For the face's state against the deepest, beside the enthalpy of segregation, in 15 cases (C, S, Si and H), rev-vdW-DF2 was off by a mean 0.29 eV (23% of their mean size), and by 56% in the changes between them, which missed our mark. The first figure is 25% in RPBE, 25% in BEEF-vdW and 30% in r²SCAN+rVV10. Those on a lattice site were off by 0.70 eV (50%) and 0.75 eV (79%), against measurements that we had marked beforehand as weak.", "In random samples, the differences between a case's states and tops moved by a mean 0.01 eV (1% of their mean size) and at most 0.10 eV, in 174 cases, with two more k-points each way in rev-vdW-DF2. Lone atoms' formation energies then moved by a mean 0.01 eV (1% of their mean size) and at most 0.14 eV, in 171 cases. The Bader charges' grid wasn't tested.", "Our DFT code, a second code with its own datasets, differed on the energies between states and tops by a mean 0.02 eV (1% of their mean size) and at most 0.14 eV, in 122 cases, and in r²SCAN+rVV10 by a mean 0.02 eV (1% of their mean size) and at most 0.15 eV, in 122 cases. It didn't repeat the formation energies.", "On lattice sites, a larger slab moved those differences in rev-vdW-DF2 by a mean 0.11 eV (13% of their mean size) and at most 0.53 eV, in 18 cases, and the formation energies by a mean 0.09 eV (5% of their mean size) and at most 0.59 eV, in 20 cases.", "Between the atoms, a larger slab moved those differences in rev-vdW-DF2 by a mean 0.08 eV (4% of their mean size) and at most 0.37 eV, in 9 cases, and the formation energies by a mean 0.05 eV (4% of their mean size) and at most 0.20 eV, in 9 cases.", "With three times the starts, on the same potential, 1 of 119 states and 1 of 15 tops were new or over 0.05 eV lower."], "sites": [{"site_under_the_outermost_atoms_Å": 0.0, "the_guest_lies": "in the site", "formation_energy_eV": {"rev-vdW-DF2": -0.31, "RPBE": -0.32, "BEEF-vdW": -0.28, "r²SCAN+rVV10": -0.39, "range": "0.11 eV, 34% of their mean size", "signs": "agree"}, "energy_over_that_at_4.1_Å_eV": {"rev-vdW-DF2": -0.23, "RPBE": -0.27, "BEEF-vdW": -0.26, "r²SCAN+rVV10": -0.34, "range": "0.11 eV, 40% of their mean size", "signs": "agree"}, "in_rev-vdW-DF2": {"move_off_the_site_Å": 0.14, "height_over_the_clean_face's_outermost_atoms_Å": -0.14, "nearest_neighbours_Å": {"Co": [2.37, 2.37, 2.38, 2.38, 2.44, 2.44], "Al": [2.84, 2.84, 2.85, 2.85]}, "bader_charge_e": 0.07, "largest_move_of_a_film_atom_Å": 0.09, "it_and_its_neighbours_Å": "Si 0.00 0.00 -0.14; Co 2.29 -0.63 -0.20; Co -2.29 0.63 -0.20; Co 1.39 1.93 -0.20; Co -1.39 -1.93 -0.20; Co -0.47 1.32 -2.14; Co 0.47 -1.32 -2.14; Al -0.94 2.67 0.00; Al 0.94 -2.67 0.01; Al 1.90 0.67 -2.15; Al -1.90 -0.67 -2.15"}}, {"site_under_the_outermost_atoms_Å": 2.1, "the_guest_lies": "in the site", "formation_energy_eV": {"rev-vdW-DF2": -0.31, "RPBE": -0.27, "BEEF-vdW": -0.24, "r²SCAN+rVV10": -0.31, "range": "0.07 eV, 25% of their mean size", "signs": "agree"}, "energy_over_that_at_4.1_Å_eV": {"rev-vdW-DF2": -0.24, "RPBE": -0.21, "BEEF-vdW": -0.22, "r²SCAN+rVV10": -0.26, "range": "0.05 eV, 22% of their mean size", "signs": "agree"}, "in_rev-vdW-DF2": {"move_off_the_site_Å": 0.03, "height_over_the_clean_face's_outermost_atoms_Å": -2.15, "nearest_neighbours_Å": {"Co": [2.3, 2.3, 2.4, 2.4, 2.4, 2.41, 2.41, 2.41]}, "bader_charge_e": 0.35, "largest_move_of_a_film_atom_Å": 0.11, "it_and_its_neighbours_Å": "Si 0.00 0.00 -2.15; Co 0.45 -1.27 -0.28; Co -0.45 1.27 -0.28; Co -0.46 1.31 -4.11; Co 0.46 -1.31 -4.11; Co -2.32 0.65 -2.15; Co 2.32 -0.65 -2.15; Co -1.40 -1.96 -2.15; Co 1.40 1.96 -2.15"}}, {"site_under_the_outermost_atoms_Å": 4.1, "the_guest_lies": "in the site", "formation_energy_eV": {"rev-vdW-DF2": -0.08, "RPBE": -0.06, "BEEF-vdW": -0.02, "r²SCAN+rVV10": -0.05, "range": "0.06 eV, of values near zero", "signs": "too near zero to tell"}, "in_rev-vdW-DF2": {"move_off_the_site_Å": 0.01, "height_over_the_clean_face's_outermost_atoms_Å": -4.13, "nearest_neighbours_Å": {"Co": [2.36, 2.36, 2.4, 2.41, 2.41, 2.41, 2.41, 2.41], "Al": [2.86, 2.86, 2.86, 2.86, 2.86, 2.86]}, "bader_charge_e": 0.26, "largest_move_of_a_film_atom_Å": 0.08, "it_and_its_neighbours_Å": "Si 0.00 0.00 -4.13; Co 0.46 -1.30 -2.21; Co -0.46 1.30 -2.21; Co -0.46 1.31 -6.10; Co 0.46 -1.31 -6.10; Co 1.39 1.96 -4.15; Co -1.39 -1.96 -4.15; Co 2.32 -0.65 -4.15; Co -2.32 0.65 -4.15; Al -0.95 2.69 -4.13; Al 0.95 -2.69 -4.13; Al -1.91 -0.68 -2.11; Al 1.91 0.68 -2.11; Al 1.91 0.67 -6.16; Al -1.91 -0.67 -6.16"}}], "run_times": ["rev-vdW-DF2 single points on a crystal at several volumes in VASP, 3 runs (1 to 2 atoms): 338 to 395 s each on 16 vCPUs (AMD EPYC).", "RPBE single points on a crystal at several volumes in VASP, 3 runs (1 to 2 atoms): 19 to 24 s each on 16 vCPUs (AMD EPYC).", "BEEF-vdW single points on a crystal at several volumes in VASP, 3 runs (1 to 2 atoms): 347 to 395 s each on 16 vCPUs (AMD EPYC).", "r²SCAN+rVV10 single points on a crystal at several volumes in VASP, 3 runs (1 to 2 atoms): 83 to 367 s each on 16 vCPUs (AMD EPYC).", "a search with the learned potential PET-MAD, 4 runs (72 atoms): 42 to 66 s each on 16 vCPUs (AMD EPYC).", "rev-vdW-DF2 relaxation of a slab in VASP, with the learned potential PET-MAD choosing the steps, 5 runs (72 atoms): 470 to 735 s each on 16 vCPUs (AMD EPYC).", "rev-vdW-DF2 single point on a slab in VASP, with Bader's charges by critic2, 4 runs (72 atoms): 510 to 681 s each on 16 vCPUs (AMD EPYC, Intel Xeon).", "RPBE, BEEF-vdW and r²SCAN+rVV10 single points on a slab in VASP, 4 runs (72 atoms): 1,875 to 3,702 s each on 16 vCPUs (AMD EPYC, Intel Xeon).", "rev-vdW-DF2 test for spin in VASP, 4 runs (72 atoms): 3,249 to 15,337 s each on 16 vCPUs (AMD EPYC, Intel Xeon)."]}